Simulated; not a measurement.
{"property": "capture of carriers at a defect's level", "host": "wurtzite ZnO", "formula": "ZnO", "space_group": "P6_3mc", "defect": "a vacancy of O next to an interstitial H", "symbol": "v_O–H_i", "level": "(+3/+2)", "method": "Every value is calculated by DFT, and not measured, in our plane-wave PAW DFT code. Each is under its method's name: the screened hybrid HSE06; DD-r²SCAN, which is r²SCAN with a share of 1/ε∞ = 0.229 of unscreened exact exchange; the middle-range hybrid HISS; or plain r²SCAN, whose gap is too narrow. The cell has 140 sites, on r²SCAN's lattice, with one mean-value k-point and smooth cutoffs centred on 510 eV (HSE06 and HISS) and 540 eV (DD-r²SCAN and r²SCAN). Each charge's start came from a search of many sites, shapes and spins in r²SCAN and HSE06, on an earlier build. HSE06 relaxed those starts. To find two states that a downhill path joins, one charge's structure is then given the other charge and relaxed. Each method relaxed both states at those spins, and followed each along the line through the minima, with closed shells kept unpolarised. Lower electronic states were searched for at both minima's structures, and not at the other points. The points take a looser SCF tolerance than the default, which moved a test's energy by under 0.2 meV. Where the carrier leaves its orbital on the defect, the difference of the two curves is extended as a straight line. Levels have Kumagai and Oba's correction (Phys. Rev. B 89, 195205), and count from that method's own band edges. The ions beyond the cell are added, as a second vibration that a point charge displaces, to the relaxation energies, Huang–Rhys factors, light, barriers and cross-sections. Cross-sections follow Alkauskas, Yan and Van de Walle (Phys. Rev. B 90, 075202), on each method's anharmonic curves. All take HSE06's electron–phonon coupling with the bands within 26 meV of the edge, uncorrected for the cell's charge, and a point charge's Sommerfeld factor at HSE06's harmonic mean mass. That analysis is by our own code. There is no spin–orbit coupling, dispersion term, vibrational entropy or narrowing of the gap by vibrations.", "lab_check": {"result": "This kind missed most of the marks that were set before it was compared with measurements. Only its levels passed. The figures are HSE06's, mostly for Si, Ge and GaN, and no gate oxide or silicon nitride was checked.", "levels": "Passed in HSE06 and DD-r²SCAN, and missed in the other two. 55 of 57 were found, and missed by 0.13 eV on average (10% of the gap), and by up to 0.67. DD-r²SCAN's missed by 0.13, HISS's by 0.18 and r²SCAN's by 0.28. Differences within a host missed by 0.14 eV, which is 90% of their mean size, though those over 0.2 eV had the right sign in 93% of pairs. The only three in oxides (Ga₂O₃ and ZnO) were all about 0.4 eV too shallow (34 to 71% of their depth). HSE06's gaps of GaN and AlN are 8% too narrow, and the other hybrids' 5 to 16% too wide. Oxides' gaps may be further off.", "relaxation_energies": "Missed. 20 were too large by 0.17 eV on average (53% of the measured mean), as an offset and not a factor, and the other hybrids' were larger still. In GaN about 0.07 eV of that comes from how the measured ones are defined. Changes within a host were good to 28%, and those over 0.1 eV had the right sign in 96% of pairs. Ten phonon energies were 37% too low, largely as they leave out the ions beyond the cell.", "light": "Missed. All 16 energies were too low, by 0.45 eV on average (17%; DD-r²SCAN's missed by 12% and HISS's by 11%) and by up to 1.3 in ZnO, though changes over 0.2 eV within a host all had the right sign. Ten widths in GaN were within 11% on average, but their order was unreliable.", "cross_sections": "Missed badly. 30 of 44 got a value. The 16 that release under three times their relaxation energy were off by a median factor of 10, and by up to 10⁵. The other 14 were off by a median factor of about 6,000, and by up to 10¹⁰ or more, nearly all too low, as were all 7 at attractive centres.", "barriers": "Missed. The cross-sections' own had a value for only 11, which missed by 0.02 eV on average, or as much as their size. Of the 16 classical barriers on the curves, 8 were under 0.1 eV, and the rest were 0.12 to 2.3 eV. So a high barrier or a small cross-section here doesn't show that the real capture is slow."}, "known_error": "A random sample, of 69 levels of 25 defects, was repeated in HSE06 in a cell about twice as large, at one k-point. In gaps over 2 eV the levels moved by 0.3% of the gap on average, the relaxation energies by 1.5% of their mean and the barriers by 5% of theirs. In narrower gaps those were 1.3%, 7% and 27%, the last mostly in a few cases. Cross-sections typically moved under twofold, but at worst by over 10⁵ (in Ge). By the later, fuller set of those repeats, about one in nine distances between the minima, and one in seven Huang–Rhys factors, moved by 10% or more. Searching 26 crossings in all coordinates changed their barriers by about 20% of their mean, and lowered 5 by over 0.1 eV. In a small cell, VASP's HSE06 repeated 172 sums of the two relaxation energies to 0.3% of their mean in the wider gaps, and to 0.5% in the narrower. In one more it ended in another electronic state, and was 55% higher. A barrier that rests on an extended curve is rough. Searching 61 defects again, with three times the random moves, found a lower state at 7 of their 183 stable charges (4%).", "definitions": "Q is the mass-weighted distance along the straight line from the higher charge's minimum (x = 0) to the lower's (x = 1). A charge's relaxation energy is its energy at the other's structure above its own minimum. Its phonon energy is from the cell's curvature along Q about that minimum, and its Huang–Rhys factor counts the phonons in its relaxation. A barrier on the curves is the least classical energy at which the two states meet, with the carrier at its band's edge. Tunnelling or a crossing off the line can make a real activation energy far lower, and a repulsive centre's field adds to it. Marcus's is (released − λ)²/4λ, for the mean relaxation energy λ, where the two are within twofold. A capture is inverted if it releases more than the final charge's relaxation energy. Light's energies are vertical ones, between the level and that band's edge. They're given where they lie in the gap and both charges keep the carrier on the defect, and don't show that it glows. A width is at half height, for a Gaussian. It takes one vibration along the line for all those in the cell, and so is narrower than they would give wherever soft and stiff ones both take part. A cross-section is for direct capture by many phonons alone, into one final structure, and is the coefficient over √(3kT/m), with the density-of-states mass. It leaves out capture through excited or hydrogen-like states, other vibrations, Auger capture and light, so a real one can be far larger. The carrier is taken to be in its band, though many oxides trap holes by themselves. A host's atom between the sites, with an empty site beside it, has sometimes just swung aside by about 1 Å, with its bonds whole. A small v is a vacancy.", "notes_with_values_in_HSE06_unless_they_name_another_method": ["Some of these results are doubtful; see the notes after them."], "band_gap_eV": {"HSE06": 2.54, "DD-r²SCAN": 3.35, "HISS": 3.46, "r²SCAN": 1.26}, "level_above_valence_band_eV": {"HSE06": 1.81, "DD-r²SCAN": 2.28, "HISS": 2.45, "r²SCAN": 0.89}, "distance_between_the_minima_u½Å": {"HSE06": 5.96, "DD-r²SCAN": 5.87, "HISS": 5.69, "r²SCAN": 6.25}, "longest_move_of_an_atom_Å": {"HSE06": 0.42, "DD-r²SCAN": 0.42, "HISS": 0.4, "r²SCAN": 0.44}, "part_of_each_relaxation_energy_from_ions_beyond_the_cell_eV": 0.21, "states": [{"charge": 3, "net_spin_μB": 0, "structure_in_HSE06": "One H lies between the sites, with 1 O at 0.96 Å. A 4-fold site of O is empty, 2.08 Å from the H. Of the host's other atoms, these have drawn together: O–Zn from 3.23 to 2.22 Å. Of the host's other atoms, these have drawn apart: O–Zn from 1.98 to 2.87 Å.", "relaxation_energy_eV": {"HSE06": 1.19, "DD-r²SCAN": 1.23, "HISS": 1.29, "r²SCAN": 1.06}, "phonon_energy_meV": {"HSE06": 15, "DD-r²SCAN": 15, "HISS": 16, "r²SCAN": 13}, "Huang_Rhys_factor": {"HSE06": 70.0, "DD-r²SCAN": 70.0, "HISS": 71.0, "r²SCAN": 66.0}}, {"charge": 2, "net_spin_μB": 1, "structure_in_HSE06": "One H lies between the sites, with 1 O at 0.97 Å. A 4-fold site of O is empty, 2.08 Å from the H. Of the host's other atoms, these have drawn apart: O–Zn from 1.98 to 2.73 Å.", "relaxation_is_a_rough_one_from_an_extended_curve_in": "HSE06, DD-r²SCAN, HISS and r²SCAN", "relaxation_energy_eV": {"HSE06": 0.9, "DD-r²SCAN": 0.97, "HISS": 1.06, "r²SCAN": 0.7}, "phonon_energy_meV": {"HSE06": 15, "DD-r²SCAN": 15, "HISS": 16, "r²SCAN": 12}, "Huang_Rhys_factor": {"HSE06": 50.0, "DD-r²SCAN": 52.0, "HISS": 55.0, "r²SCAN": 43.0}}], "electron_capture": {"reaction": "v_O–H_i(+3) + e⁻ → v_O–H_i(+2)", "centre": "attractive", "energy_released_eV": {"HSE06": 0.73, "DD-r²SCAN": 1.07, "HISS": 1.01, "r²SCAN": 0.37}, "barrier_rests_on_an_extended_curve_in": "HSE06, DD-r²SCAN, HISS and r²SCAN", "barrier_on_the_curves_eV": {"HSE06": 0.01, "DD-r²SCAN": 0.0, "HISS": 0.0, "r²SCAN": 0.04}, "Marcus's_barrier_eV": {"HSE06": 0.02, "DD-r²SCAN": 0.0, "HISS": 0.01, "r²SCAN": 0.07}, "absorbed_light_that_frees_the_carrier_eV": {"HSE06": 1.93, "DD-r²SCAN": 2.29, "HISS": 2.3}, "doubts_on_the_cross_section": "A value over 1.7e-13 cm² passes what s-wave scattering allows at 300 K, so it only shows that the capture is very fast.", "direct_multiphonon_cross_section_at_300_K_cm²": {"HSE06": 1.9e-11, "DD-r²SCAN": 2.6e-11, "HISS": 2.3e-11, "r²SCAN": 5.7e-12}, "its_range_among_the_hybrids_in_decades": 0.1, "in_HSE06": {"coupling_eV_per_u½Å": 0.16, "coupling_taken_at": "v_O–H_i(+2)", "Sommerfeld_factor_at_300_K": 27.0, "coefficient_at_300_K_cm³_per_s": 0.00045, "cross_section_cm²": {"150 K": 4.3e-11, "450 K": 1.1e-11}, "its_activation_energy_near_300_K_eV": -0.03}}, "hole_capture": {"reaction": "v_O–H_i(+2) + h⁺ → v_O–H_i(+3)", "centre": "repulsive", "energy_released_eV": {"HSE06": 1.81, "DD-r²SCAN": 2.28, "HISS": 2.45, "r²SCAN": 0.89}, "barrier_on_the_curves_eV": {"HSE06": 0.08, "r²SCAN": 0.01}, "Marcus's_barrier_eV": {"HSE06": 0.14, "DD-r²SCAN": 0.32, "HISS": 0.35, "r²SCAN": 0.0}, "emitted_light_eV": {"HSE06": 0.62, "DD-r²SCAN": 1.06, "HISS": 1.16}, "its_width_at_0_K_eV": {"HSE06": 0.41, "DD-r²SCAN": 0.42, "HISS": 0.44}, "doubts_on_the_cross_section": "The coupling along the line is very weak, as it is where symmetry forbids it, so other vibrations, or a band just past the edge, may carry the capture. A point charge overstates the repulsion of so heavy or weakly screened a carrier.", "direct_multiphonon_cross_section_at_300_K_cm²": {"HSE06": "under 1e-24", "DD-r²SCAN": "under 1e-24", "HISS": "under 1e-24"}, "in_HSE06": {"coupling_eV_per_u½Å": 0.0006, "coupling_taken_at": "v_O–H_i(+2)", "Sommerfeld_factor_at_300_K": 7.1e-06}}, "agreement_between_methods": {"the_level_lies": {"in the gap's upper half": "HSE06, DD-r²SCAN, HISS and r²SCAN"}, "the_lower_barrier_on_the_curves_is": {"the electron's": "HSE06, DD-r²SCAN and HISS", "neither, within 0.05 eV or both too high": "r²SCAN"}, "the_electron's_capture_is": {"not inverted": "HSE06, HISS and r²SCAN", "inverted": "DD-r²SCAN"}, "the_hole's_capture_is": {"inverted": "HSE06, DD-r²SCAN and HISS", "not inverted": "r²SCAN"}, "range_of_λ_among_the_hybrids_as_percent_of_its_mean": 11}, "atoms_in_HSE06": {"orbital_that_takes_the_carrier": "By Löwdin's projections at x = 0.5 and one k-point, which can make like atoms differ, it has 14% on Zn6 (mostly s), 14% on Zn5 (mostly s) and 13% on Zn3 (mostly s), and 13% on the half of the atoms that is furthest from the defect.", "bonds_and_near_distances_that_change_most_Å_from_+3_to_+2": ["Zn6–Zn3 4.072 → 3.388", "Zn5–Zn3 4.072 → 3.389", "Zn5–Zn6 3.956 → 3.321", "O7–Zn4 2.224 → 2.326", "O3–Zn3 1.894 → 1.944", "Zn6–O5 1.882 → 1.932", "Zn5–O6 1.881 → 1.932", "O2–Zn3 1.894 → 1.944", "Zn6–O4 1.884 → 1.934"], "shortest_distances_between_a_vacancy's_neighbours_Å": ["Zn–Zn 3.96 → 3.32 (3.24 in the perfect crystal)", "Zn–Zn 4.07 → 3.39 (3.24 in the perfect crystal)", "Zn–Zn 4.07 → 3.39 (3.24 in the perfect crystal)", "Zn–Zn 4.23 → 3.88 (3.21 in the perfect crystal)", "Zn–Zn 4.23 → 3.88 (3.21 in the perfect crystal)", "Zn–Zn 4.47 → 4.13 (3.21 in the perfect crystal)"], "columns": "atom | place at x = 0, in Å from the defect's middle | move to x = 1, in Å | moments at x = 0 and 1, in μB | Bader charges likewise", "nearest_atoms": ["H1 | 0.00 -0.82 -0.64 | 0.00 0.06 -0.07 | 0.00 0.03 | 0.55 0.53", "O1 | 0.00 -0.97 -1.59 | 0.00 0.00 -0.06 | 0.00 0.02 | -1.25 -1.26", "Zn1 | -1.77 -2.08 -1.35 | 0.01 0.01 0.03 | 0.00 0.00 | 1.32 1.31", "Zn2 | 1.77 -2.08 -1.35 | 0.00 0.01 0.03 | 0.00 0.00 | 1.32 1.31", "Zn3 | 0.00 -1.58 1.53 | 0.00 0.41 -0.09 | 0.00 0.17 | 1.24 1.06", "Zn4 | 0.00 0.93 -2.16 | 0.00 0.05 0.08 | 0.00 0.04 | 1.29 1.27", "O2 | -1.61 -1.98 0.62 | 0.03 0.03 0.01 | 0.00 0.03 | -1.29 -1.29", "O3 | 1.61 -1.98 0.63 | -0.03 0.03 0.01 | 0.00 0.03 | -1.29 -1.29", "Zn5 | -1.98 1.98 1.42 | 0.32 -0.19 -0.10 | 0.00 0.17 | 1.26 1.09", "Zn6 | 1.98 1.98 1.42 | -0.32 -0.20 -0.10 | 0.00 0.17 | 1.26 1.09", "O4 | 3.22 0.81 0.62 | -0.03 0.01 0.01 | 0.00 0.02 | -1.29 -1.30", "O5 | 1.61 3.64 0.62 | -0.01 -0.05 0.01 | 0.00 0.02 | -1.29 -1.29", "O6 | -1.60 3.64 0.62 | 0.01 -0.05 0.01 | 0.00 0.02 | -1.29 -1.29", "O7 | 0.00 0.85 -4.39 | 0.00 0.00 -0.02 | 0.00 0.00 | -1.31 -1.31"]}, "curves_in_HSE06": {"columns": "x | Q in u½Å | the cell's energy in eV above its own minimum, of v_O–H_i(+3) | of v_O–H_i(+2). Brackets mark a point that the curve leaves out, as one charge's electrons are changing their state there or before it, and a dash one that wasn't obtained.", "points": ["-1.67 | -9.95 | 2.612 | (3.028)", "-1.24 | -7.38 | 1.411 | (1.864)", "-0.81 | -4.86 | 0.602 | (1.080)", "-0.39 | -2.30 | 0.135 | (0.612)", "0.00 | 0.00 | 0.000 | (0.406)", "0.25 | 1.49 | 0.058 | (0.304)", "0.50 | 2.98 | 0.237 | 0.173", "0.75 | 4.47 | 0.543 | 0.052", "1.00 | 5.96 | 0.985 | 0.000", "1.43 | 8.50 | 2.046 | 0.200", "1.72 | 10.28 | 2.983 | 0.624", "2.05 | 12.25 | (4.133) | 1.419", "2.39 | 14.23 | – | 2.623"]}, "repeats": {"HSE06_in_72_sites_at_one_k_point": {"note": "A relaxation energy is a rough one, from an extended curve.", "level_above_valence_band_eV": 1.61, "distance_u½Å": 5.51, "relaxation_energies_eV": [1.16, 0.93], "barriers_eV": {"electron": 0.0, "hole": 0.04}}}, "host_crystal": {"primitive_cell_Å": ["3.2354 0.0000 0.0000", "-1.6177 2.8020 0.0000", "0.0000 0.0000 5.2115"], "supercell_matrix": [[2, 4, -1], [1, -3, -1], [-4, -3, -1]], "nearest_image_Å": 12.4, "means_over_directions_in_r²SCAN": {"optical_permittivity": 4.36, "static_permittivity": 9.08, "mean_longitudinal_optical_phonon_meV": 70}, "masses_of_one_band_and_valley_in_HSE06": {"electron": {"density_of_states": 0.25, "harmonic_mean": 0.25}, "hole": {"density_of_states": 1.7, "harmonic_mean": 0.7}}}, "notes_on_the_results": {"notes_with_values_in_HSE06_unless_they_name_another_method": ["This v_O–H_i(+2) lies 0.22 eV above the lowest that was found at that charge, and so is metastable. The level between the two charges' lowest states is at 1.59 eV from the valence band's edge.", "v_O–H_i(+2) is never the lowest charge (a negative U), by at least 0.71 eV: +3 and +1 are equal at 0.88 eV from the valence band's edge.", "In the search for starts this pair at +3 and +2 lay above its separated parts at every Fermi level, so there it isn't bound, and would last only while they can't move."]}, "run_times": ["HSE06 relaxation and search for lower electronic states in our DFT code, 4 runs (140 atoms): 17 to 28 s each on one H200.", "HSE06 in our DFT code: both charges' relaxations, the points of both curves, and the searches for lower electronic states, 2 runs (72 to 140 atoms): 72 to 127 s each on one H200.", "HSE06 relaxation of the perfect supercell, and band edges in the primitive cell, in our DFT code, 2 runs (72 to 140 atoms): 13 to 16 s each on one H200.", "HSE06 electron–phonon couplings with the band edges in our DFT code (140 atoms): 72 s on one H100.", "DD-r²SCAN in our DFT code: both charges' relaxations, the points of both curves, and the searches for lower electronic states (140 atoms): 177 s on one H200.", "DD-r²SCAN relaxation of the perfect supercell, and band edges in the primitive cell, in our DFT code (140 atoms): 17 s on one H200.", "HISS in our DFT code: both charges' relaxations, the points of both curves, and the searches for lower electronic states (140 atoms): 177 s on one H200.", "HISS relaxation of the perfect supercell, and band edges in the primitive cell, in our DFT code (140 atoms): 26 s on one H200.", "r²SCAN in our DFT code: both charges' relaxations, the points of both curves, and the searches for lower electronic states (140 atoms): 465 s on 32 vCPUs (AMD EPYC).", "r²SCAN relaxation of the perfect supercell, and band edges in the primitive cell, in our DFT code (140 atoms): 12 s on 32 vCPUs (AMD EPYC)."]}